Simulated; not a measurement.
{"formula": "RbLi4NbO5", "space_group": "P-1", "property": "spin–orbit splittings at the band edges", "method": {"name": "r²SCAN with spin–orbit coupling", "program": "dft", "known_error": "In our tests on 11 semiconductors with no atom heavier than tellurium, r²SCAN's split-off energies were typically 5% under the measured ones (in Carrier and Wei, arXiv:cond-mat/0403409), while its gaps are usually too narrow, and its spin splittings have had only one test against measurement (Sakano et al., arXiv:1205.3005)."}, "notes": ["The bands, and so the gap, were made self-consistent with spin–orbit coupling, with no atom moved.", "The crystal has an inversion, which with time reversal keeps every level twofold, so no band's spins are split.", "Coordinates of k are in the reciprocal axes of the conventional cell.", "The remaining notes are on the crystal's structure and ground state.", "In a wide-gap oxide of Ti, V, Nb, Ta, Mo or W, the gap in r²SCAN is typically 0 to 15% below the measured edge of absorption, by our tests."], "values": {"r²SCAN_gap_without_the_coupling_eV": 4.47, "r²SCAN_gap_with_the_coupling_eV": 4.46, "valence_top_at": "near k = (0.02, 0.13, 0.33)", "conduction_bottom_at": "zone-boundary point k = (0, 0.5, 0)", "valence_spin_splitting_meV": 0, "valence_spin_splitting_coefficient_α_eV_Å": 0, "conduction_spin_splitting_meV": 0, "conduction_spin_splitting_coefficient_α_eV_Å": 0}, "structure": {"cell": {"a": 5.822, "b": 5.905, "c": 8.354, "alpha": 80.35, "beta": 79.28, "gamma": 60.44}, "sites": [["Rb", "2i", 0.1473, 0.25, 0.4033], ["Li", "2i", 0.2053, 0.3879, 0.92], ["Li", "2i", 0.3042, 0.6041, 0.0964], ["Li", "2i", 0.3434, 0.9929, 0.1187], ["Li", "2i", 0.4542, 0.6579, 0.38], ["Nb", "2i", 0.2017, 0.9445, 0.8009], ["O", "2i", 0.0174, 0.7638, 0.9615], ["O", "2i", 0.1432, 0.8227, 0.2727], ["O", "2i", 0.3332, 0.1916, 0.732], ["O", "2i", 0.3564, 0.7247, 0.6316], ["O", "2i", 0.5002, 0.2417, 0.0537]], "relaxed_in": "r²SCAN", "starting_structure": "a guess, made by putting other elements into another crystal's structure, and relaxing or resizing it with learned potentials"}, "ground_state": {"method": "r²SCAN", "program": "dft", "energy_above_hull_meV_per_atom": 0, "magnetic_order": "none"}, "notes_on_the_results": {"notes": ["Without the coupling, neither edge is a threefold level that lies clear of the other bands, so no split-off energy is given."]}, "run_times": {"this_property": ["r²SCAN+SOC single point with band energies (22 atoms, 48 k-points, with a search for the band edges over many further k-points): 9 s on 16 vCPUs (AMD EPYC)."]}}